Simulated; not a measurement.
{"formula": "AgC3O2N4H3", "space_group": "P-1", "property": "orbital make-up of the electronic states", "method": {"name": "r²SCAN+rVV10, with Löwdin's projections of the states", "program": "our DFT code", "known_error": "In our tests on 61 crystals, our DFT code and VASP agreed within 0.05 eV on a centre and 1 point on a share nine times in ten, but another choice of orbitals often changes a share by 10 to 60% of itself, and typically moves a centre by 0.1 eV, or by 0.3 for an early metal's d and 0.7 for a metal's p."}, "notes": ["Our DFT code projects the states on free atoms' orbitals, made orthogonal by Löwdin's method, and our own script averages over energy, so counts and shares are approximate.", "A shell's centre is the mean energy of the middle 80% of its filled states, over all its element's atoms, and its marks are the means around their 10% and 90% points. Its count includes its share of the bonds, so a formally empty shell has one too.", "What a shell has below the lowest energy that is counted, as in the 2s bands of N, O and F, is left out, so its count can be short.", "Energies are from the valence-band top, and states are counted down to −12 eV. A shell may have gaps between its marks, so its centre is a mean and needn't be a level. Weight in a distant band can pull a mark far out, and the centre too.", "The shares of the highest filled and the lowest empty state are means over any states that are degenerate with them. Those within 0.3 eV can differ, since a flatter band nearby can outweigh that state.", "The rest of the states lies in shells that aren't named, such as most elements' outer s, or in no orbital, as between the atoms. Most metals' empty p shells aren't projected on, so their neighbours' counts and shares take in part of that weight.", "The remaining notes are on the crystal's structure and ground state.", "r²SCAN+rVV10 puts Cu's and Ag's filled d levels too high, so such a compound's gap is typically 0.6 to 1.1 eV too narrow, and can close."], "structure": {"cell": {"a": 4.994, "b": 7.522, "c": 8.178, "alpha": 110.29, "beta": 100.75, "gamma": 105.26}, "sites": [["Ag", "2i", 0.1118, 0.3371, 0.4572], ["C", "2i", 0.2789, 0.7467, 0.2771], ["C", "2i", 0.3337, 0.6672, 0.8555], ["C", "2i", 0.4525, 0.2267, 0.9501], ["O", "2i", 0.1105, 0.7125, 0.8286], ["O", "2i", 0.4091, 0.5454, 0.7408], ["N", "2i", 0.1611, 0.8622, 0.3782], ["N", "2i", 0.2213, 1.031, 0.3455], ["N", "2i", 0.3675, 1.0204, 0.2302], ["N", "2i", 0.408, 0.8433, 0.1869], ["H", "2i", 0.2782, 0.5991, 0.2662], ["H", "2i", 0.284, 0.0951, 0.9428], ["H", "2i", 0.351, 0.3264, 0.9171]], "relaxed_in": "r²SCAN+rVV10", "starting_structure": "a measured one from the Crystallography Open Database"}, "values": {"filled_shells": {"Ag 4d": {"electrons_per_atom": 9.9, "centre_eV": -1.63, "lower_mark_eV": -3.3, "upper_mark_eV": -0.4}, "C 2p": {"electrons_per_atom": 2.3, "centre_eV": -6.34, "lower_mark_eV": -9.8, "upper_mark_eV": -2.6}, "O 2p": {"electrons_per_atom": 4.7, "centre_eV": -3.83, "lower_mark_eV": -7.6, "upper_mark_eV": -0.9}, "N 2p": {"electrons_per_atom": 2.9, "centre_eV": -4.88, "lower_mark_eV": -9.9, "upper_mark_eV": -2.2}, "H 1s": {"electrons_per_atom": 0.6, "centre_eV": -6.76, "lower_mark_eV": -9.7, "upper_mark_eV": -4.2}}, "shares_within_0.3_eV_of_the_valence_band_top_percent": {"Ag 4d": 66, "O 2p": 19, "N 2p": 6, "C 2p": 2, "the rest": 6}, "shares_within_0.3_eV_of_the_conduction_band_bottom_percent": {"N 2p": 73, "C 2p": 10, "O 2p": 2, "H 1s": 2, "Ag 4d": 1, "the rest": 12}, "shares_of_the_highest_filled_state_percent": {"Ag 4d": 65, "O 2p": 20, "N 2p": 7, "C 2p": 2, "the rest": 5}, "shares_of_the_lowest_empty_state_percent": {"N 2p": 71, "C 2p": 15, "H 1s": 2, "Ag 4d": 1, "O 2p": 1, "the rest": 11}}, "ground_state": {"method": "r²SCAN+rVV10", "program": "our DFT code", "energy_above_hull_meV_per_atom": 324, "magnetic_order": "none"}, "run_times": {"this_property": ["Our DFT code, r²SCAN+rVV10 single point with density of states (26 atoms, 96 k-points, 864-point k-mesh for the density of states): 60 s on 16 vCPUs (AMD EPYC)."]}}